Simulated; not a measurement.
{"formula": "SnS", "space_group": "Cmcm", "property": "Seebeck coefficient against doping and temperature", "of": {"carriers": "electrons"}, "method": {"name": "Boltzmann equation at a constant relaxation time, on r²SCAN's bands with spin–orbit coupling and without rVV10", "program": "The DFT code and BoltzTraP2 26.3.1", "known_error": "In our tests on 18 doped crystals with gaps under 1 eV in r²SCAN, it missed 76 measured coefficients by 24 μV/K in the median, and nine in ten by under 100."}, "notes": ["BoltzTraP2 interpolated the bands from 577 k-points that symmetry leaves distinct, and misses further points near the edges by about 1 meV.", "The undoped values hang on the gap, and the coefficient above all on the assumption that electrons and holes have the same relaxation time. At 300 K they hold only for a perfect crystal, since a real one's defects can outnumber so few carriers.", "Each mass is that of one parabolic band with as many electrons and the same conductivity or Seebeck coefficient. Those are of the electrons alone, and count the undoped crystal's own among them.", "The values without an axis are for grains of all orientations side by side.", "While one sign of carrier conducts, the coefficient depends on how the relaxation time changes with energy, and not on its length. The second set of values has scattering in proportion to the density of states, which in doped crystals missed measurements by more, nearly always falling short, and sometimes had the wrong sign.", "Doping only moves the Fermi level in the static crystal's bands, which is crude at 10²¹ per cm³. Phonon drag and polarons are left out, and whether the crystal can be so doped or so heated isn't calculated.", "The remaining notes are on the crystal's structure and ground state.", "A real form can lie above another if it is made at high pressure or temperature. DFT can also misrank two forms, as r²SCAN puts rutile above anatase, and hcp Co above bcc."], "caution": "Some of these results are doubtful; see the notes after them.", "structure": {"cell": {"a": 4.062, "b": 11.565, "c": 4.063}, "sites": [["Sn", "4c", 0, 0.1251, 0.25], ["S", "4c", 0, 0.3476, 0.25]], "relaxed_in": "r²SCAN+rVV10", "starting_structure": "a measured one from the Crystallography Open Database"}, "values": {"net_doping_per_cm3": [1e+18, 1e+19, 1e+20, 1e+21], "seebeck_coefficient_microvolt_per_K": {"300 K": [-365, -178, -51, null], "600 K": [-143, -254, -100, null], "900 K": [21, -200, -152, null]}, "seebeck_coefficient_with_scattering_by_density_of_states_microvolt_per_K": {"300 K": [-318, -139, -32, null], "600 K": [-105, -208, -62, null], "900 K": [-8, -162, -86, null]}, "seebeck_coefficient_by_axis_microvolt_per_K": {"a": {"300 K": [-366, -180, -52, null], "600 K": [62, -249, -111, null], "900 K": [181, -107, -188, null]}, "b": {"300 K": [-365, -178, -50, null], "600 K": [-396, -259, -97, null], "900 K": [-322, -295, -143, null]}, "c": {"300 K": [-363, -178, -51, null], "600 K": [270, -224, -109, null], "900 K": [306, 76, -177, null]}}, "conductivity_over_relaxation_time_1e18_per_ohm_m_s": {"300 K": [0.12, 1.2, 12, null], "600 K": [0.24, 1.2, 12, null], "900 K": [1.1, 1.6, 12, null]}, "conductivity_over_relaxation_time_by_axis_1e18_per_ohm_m_s": {"a": {"300 K": [0.035, 0.35, 3.5, null], "600 K": [0.099, 0.36, 3.5, null], "900 K": [0.56, 0.56, 3.8, null]}, "b": {"300 K": [0.3, 3.0, 28, null], "600 K": [0.41, 2.9, 28, null], "900 K": [1.4, 3.2, 27, null]}, "c": {"300 K": [0.041, 0.41, 4.0, null], "600 K": [0.2, 0.42, 4.0, null], "900 K": [1.3, 0.91, 4.3, null]}}, "undoped_seebeck_coefficient_microvolt_per_K": {"300 K": 191, "600 K": 99, "900 K": 60}, "undoped_seebeck_coefficient_with_scattering_by_density_of_states_microvolt_per_K": {"300 K": 278, "600 K": 96, "900 K": 20}, "undoped_seebeck_coefficient_by_axis_microvolt_per_K": {"a": {"300 K": 454, "600 K": 278, "900 K": 211}, "b": {"300 K": -561, "600 K": -379, "900 K": -317}, "c": {"300 K": 597, "600 K": 389, "900 K": 317}}, "undoped_conductivity_over_relaxation_time_1e18_per_ohm_m_s": {"300 K": 0.004, "600 K": 0.22, "900 K": 1.1}, "undoped_conductivity_over_relaxation_time_by_axis_1e18_per_ohm_m_s": {"a": {"300 K": 0.0023, "600 K": 0.12, "900 K": 0.6}, "b": {"300 K": 0.0039, "600 K": 0.23, "900 K": 1.2}, "c": {"300 K": 0.0058, "600 K": 0.31, "900 K": 1.5}}, "undoped_carriers_of_each_sign_per_cm3": {"300 K": 1.1e+16, "600 K": 7.2e+17, "900 K": 4e+18}, "fermi_level_above_the_conduction_band_bottom_eV": {"300 K": [-0.04, 0.03, 0.21, null], "600 K": [-0.13, -0.01, 0.19, null], "900 K": [-0.14, -0.07, 0.17, null]}, "conductivity_mass_in_electron_masses": {"300 K": [0.23, 0.23, 0.24, null], "600 K": [0.23, 0.23, 0.24, null], "900 K": [0.24, 0.24, 0.24, null]}, "seebeck_mass_in_electron_masses": {"300 K": [0.37, 0.37, 0.37, null], "600 K": [0.37, 0.37, 0.39, null], "900 K": [0.4, 0.4, 0.45, null]}, "highest_power_factor_over_relaxation_time_1e10_W_per_m_K2_s": {"300 K": 9.9, "600 K": 35, "900 K": 73}, "doping_at_that_power_factor_per_cm3": {"300 K": 5e+20, "600 K": 5e+20, "900 K": 6e+20}, "seebeck_coefficient_at_that_power_factor_microvolt_per_K": {"300 K": -43, "600 K": -78, "900 K": -105}, "with_a_coefficient_of_at_least_100_microvolt_per_K": {"highest_power_factor_over_relaxation_time_1e10_W_per_m_K2_s": {"300 K": 4.2, "600 K": 12}, "doping_at_that_power_factor_per_cm3": {"300 K": 2e+19, "600 K": 7e+19}, "seebeck_coefficient_at_that_power_factor_microvolt_per_K": {"300 K": -130, "600 K": -121}}, "gap_of_these_bands_eV": 0.31}, "ground_state": {"method": "r²SCAN+rVV10", "program": "dft", "energy_above_hull_meV_per_atom": 23, "magnetic_order": "none"}, "notes_on_the_results": {"notes": ["The undoped crystal's own electrons and holes change the coefficient by 10 μV/K or more up to 10¹⁸ per cm³ at 600 K and up to 10¹⁹ at 900 K, and the second set's often at heavier doping and lower temperature too. Those values, of which some even have their sign reversed, hang on the gap, and on giving electrons and holes the same relaxation time. r²SCAN usually makes a gap too narrow. HSE06 gives these bands a gap of 0.55 eV.", "The bands have a gap of 0.31 eV, against a gap of 0.33 eV without spin–orbit coupling.", "Within 0.3 eV of their bottom, the conduction bands have minima at the zone-boundary point k = (0, 1, 0) (one valley). Here k is in the reciprocal axes of the conventional cell. Valleys with a barrier of under 15 meV between them count as one.", "A null Seebeck coefficient at one doping is where the Fermi level would lie over 0.5 eV beyond the gap, which wasn't calculated.", "The highest power factor is sought among the dopings of 10¹⁷ to 10²¹ per cm³ that give the coefficient the carriers' own sign, and leave the Fermi level within 0.5 eV of the gap. At 300, 600 and 900 K it is still rising at one of those limits. At 300 and 600 K its coefficient is under 100 μV/K in size, so the carriers' own conduction of heat would leave a poor thermoelectric.", "The remaining notes are on the crystal's structure and ground state.", "The crystal lies 23 meV per atom above another structure of this formula, a measured one (COD 8104281) in space group Pnma.", "In r²SCAN+rVV10, a gap as narrow as this crystal's is often half the real one, or less."]}, "run_times": {"this_property": ["r²SCAN single point, 2 runs (4 atoms): 4 s (120 k-points) and 5 s (400 k-points) on 4 vCPUs.", "r²SCAN single point with band energies, 4 runs (4 atoms, 240 k-points): from 3 s (bands at 10 k-points) to 15 s (bands at 239 k-points) on 4 vCPUs, summing to 27 s.", "r²SCAN+SOC single point with band energies, 4 runs (4 atoms, 200 k-points): from 7 s (bands at 84 k-points) to 10 s (bands at 225 k-points) on 16 vCPUs (AMD EPYC), summing to 34 s.", "BoltzTraP2, band interpolation and Boltzmann transport (4 atoms, 4 bands, 577 irreducible k-points): 24 s on 4 vCPUs (AMD EPYC).", "BoltzTraP2, band interpolation and search for valleys (4 atoms, 4 bands, 577 irreducible k-points): 21 s on 4 vCPUs (AMD EPYC).", "Together these used 14 vCPU-minutes."]}}